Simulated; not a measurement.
{"formula": "CaCuN", "space_group": "P4_2/mmc", "property": "point defect", "of": {"defect": "Cu vacancy"}, "method": {"name": "HSE06 supercell at one k-point, with the atoms held where r²SCAN left them after a search in PBEsol, and corrected for its size", "program": "VASP 6.6.1, with our DFT code for the band gap and the permittivities, and pydefect 0.10.1 for the correction"}, "notes": ["Charges from +1 to −1 were calculated, in a supercell of 48 atoms whose images lie 10.0 Å apart. There, at one mean-value k-point, away from Γ, VASP relaxed eight defect structures with PBEsol, and then, with r²SCAN, the best at each charge that the defect held. A relaxation stops, often at its first step in the second functional, once it is predicted to gain under 4 meV more in the first or 8 meV in the second, and that gain is counted. One that runs out of steps may have up to 50 meV left. The size correction (after Kumagai and Oba) uses a static permittivity of 12.2 to 17.6 by axis, from our DFT code's perturbation theory with r²SCAN. That functional gives this crystal a direct gap of only 0.51 eV, so the permittivity is a rough one, from a coarse k-mesh that avoids the points of high symmetry."], "caution": "Some of these results are doubtful; see the notes after them.", "values": {"host_band_gap_eV": 1.38, "stable_charges": [0, -1], "transition_levels": [{"charges": "0/-1", "above_valence_band_eV": null, "below_conduction_band_eV": null}]}, "structure": {"cell": {"a": 3.667, "c": 6.755}, "sites": [["Ca", "2e", 0, 0, 0.25], ["Cu", "2b", 0.5, 0.5, 0], ["N", "2c", 0, 0.5, 0]], "relaxed_in": "r²SCAN", "starting_structure": "a calculated one from the Alexandria database"}, "ground_state": {"method": "r²SCAN", "program": "our DFT code", "energy_above_hull_meV_per_atom": 0, "magnetic_order": "none"}, "notes_on_the_results": {"notes": ["VASP then ran HSE06 on two of the defect's structures and on the perfect cell, with the atoms held. Those are the states that were stable in r²SCAN or might become so, and the hybrid hasn't tested any other charge. The valence-band top is the perfect cell's highest level, moved by r²SCAN's step from its k-point to the true top, and the gap of 1.4 eV is HSE06's by our DFT code.", "A carrier is widely spread in the hybrid. In so small a cell its exchange with itself and the size correction then make its level too deep, so that isn't settled. In our tests such acceptors came out 0.15 to 0.35 eV deeper than measured.", "As the Fermi level rises through the gap, the defect's charge goes from 0 to −1. (0/−1) isn't settled, and came out 0.40 eV above the valence-band top and 0.99 eV below the conduction-band bottom. No positive state was found to be stable in the gap.", "Counting from the valence-band top, the study from r²SCAN's energies, in the same gap, has (0/−1) shallow, about 0.078 eV from the valence-band top by a hydrogen-like model.", "At a charge of −1, its 2 nearest N (at first 1.83 Å away) move about 0.05 Å outwards. At a charge of 0, with one unpaired electron and 92% of the atoms' spin on four N and three Cu, its 2 nearest N (at first 1.83 Å away) move about 0.1 Å outwards.", "At a charge of 0 a carrier has a wide orbital, which in so small a cell gains up to 0.18 eV too much by exchange with itself, so it may be bound that much less.", "The remaining notes are on the crystal's structure and ground state.", "In r²SCAN, a gap as narrow as this crystal's is often half the real one, or less."], "on_the_method": {"known_error": "This sort of defect wasn't checked systematically, but donors' levels deeper than 0.1 eV were 0.3 eV from measured ones on average, and anion vacancies' 0.5 eV."}}, "run_times": {"this_property": ["Our DFT code, r²SCAN single point (6 atoms, 100 k-points): 5 s on 4 vCPUs (Intel Xeon).", "Our DFT code, HSE06 single point with band energies (6 atoms, 216 k-points, bands at 2 k-points): 54 s on 16 vCPUs (Intel Xeon).", "Our DFT code, r²SCAN single point with band energies (6 atoms, 216 k-points, bands at 4 k-points): 5 s on 4 vCPUs (Intel Xeon).", "Our DFT code, r²SCAN DFPT permittivity and Born charges with their ground state (6 atoms, 108 k-points): 2.1 min on 4 vCPUs (Intel Xeon).", "Our DFT code, r²SCAN DFPT Γ-point phonons with their ground state (6 atoms, 108 k-points): 4.4 min on 4 vCPUs (Intel Xeon).", "pydefect, finite-size charge corrections, 8 runs: 2 to 3 s each on 4 vCPUs (AMD EPYC), summing to 19 s.", "Its runs, timed or not, include those on the perfect crystal, and the semilocal search for the defect's structures."]}}